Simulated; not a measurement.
{"formula": "PrAuAl", "space_group": "Pnma", "property": "phonon-limited electrical resistivity", "method": {"name": "Harmonic phonons and their coupling to the electrons by linear response in r²SCAN, without spin–orbit coupling, and then the Boltzmann equation, whose result our own script scales to the converged plasma energy", "program": "our DFT code", "known_error": "In our tests it gave 0.35 to 1.6 times the measured resistivities of 37 compounds, and typically 0.85 times, but no crystal in those tests has 4f moments."}, "notes": ["The mesh of phonons stands for a supercell 12 Å wide. The electrons' smearing of 0.4 eV, with which the phonons were calculated, can hide a weak charge-density wave. For the sums over the Fermi surface, the phonons and their coupling were interpolated onto a much denser mesh.", "The resistivity that is given without an axis is the inverse of the conductivity's mean over directions, the mean free path is a mean too, and the plasma energy a root mean square.", "The mean free path isn't scaled to the converged plasma energy, and its convergence with the mesh for the Fermi surface wasn't checked. With an eighth of the points on the mesh for the Fermi surface, the resistivity comes out within 1%, and the wire's differs by under 1%. The full mesh's density of states is within 3% of the converged one. The phonons' own mesh wasn't refined. At q = (0, 0, 0.5), q = (0, 0.5, 0.5), q = (0.5, 0, 0.5) and q = (0.5, 0.5, 0.5) in the reciprocal axes of the cell that is given, where a distortion would double the primitive cell, the phonons are merely interpolated, so an instability there could be missed.", "The 4f moments of Pr, which would scatter the carriers too, are left out. Spin–orbit coupling is left out, which may matter with Au.", "In our tests on 20 superconductors, λ in r²SCAN was typically 1.5 times the value inferred from experiment.", "The remaining notes are on the crystal's structure and ground state.", "Pr is calculated as trivalent, with its 4f electrons held in the core, so their moment and levels are left out. Its PAW file is pslibrary's, regenerated with an added f projector that was set by agreement with VASP.", "The ground state's values with spin–orbit coupling are our DFT code's without it, plus the changes that VASP finds in r²SCAN, since our DFT code can't add it with our PAW files that hold 4f electrons in the core."], "caution": "Some of these results are doubtful; see the notes after them.", "structure": {"cell": {"a": 7.578, "b": 4.594, "c": 7.784}, "sites": [["Pr", "4c", 0.0106, 0.25, 0.1938], ["Au", "4c", 0.3012, 0.25, 0.9087], ["Al", "4c", 0.1728, 0.25, 0.5818]], "relaxed_in": "r²SCAN", "starting_structure": "a calculated one from the Materials Project"}, "values": {"resistivity_300K_microohm_cm": 87, "resistivity_by_axis_300K_microohm_cm": {"a": 87, "b": 69, "c": 120}, "resistivity_rise_300K_percent_per_K": 0.35, "resistivity_77K_microohm_cm": 17, "resistivity_of_8nm_wire_along_best_of_three_axes_300K_microohm_cm": 84, "current_weighted_mean_free_path_300K_nm": 2.4, "drude_lifetime_300K_fs": 5.7, "electronic_thermal_conductivity_by_wiedemann_franz_300K_W_per_m_K": 8.5, "plasma_energy_eV": 3.2, "plasma_energy_by_axis_eV": {"a": 3.1, "b": 3.5, "c": 2.8}, "root_mean_square_fermi_speed_1e6_m_per_s": 0.33, "states_of_both_spins_at_fermi_level_per_eV_per_atom": 0.78, "electron_phonon_coupling_lambda": 0.7, "transport_electron_phonon_coupling": 0.74, "phonon_energy_below_which_half_of_the_transport_coupling_lies_meV": 9.8, "phonon_energy_below_which_half_of_the_resistivity_at_77K_lies_meV": 8.8}, "ground_state": {"method": "r²SCAN", "program": "our DFT code", "energy_above_hull_meV_per_atom": 0, "magnetic_order_without_4f_moments": "none"}, "notes_on_the_results": {"notes": ["In μΩ cm, the resistivity is 1207 times the transport coupling, λ_tr, over the square of the plasma energy in eV, times 0.97 for how fully 300 K excites the phonons, and times 0.99 for the rest: the current favours the states that scatter least, and the bands change within kT of the Fermi level. The rise with temperature and the value at 77 K are by Ziman's formula, which at 77 K lay 10 to 80% above the full Boltzmann equation in our tests.", "The mean free path is so short that a real crystal's resistivity would begin to saturate, below the value given. The wire is a square one along b, the best of three directions at right angles, whose walls scatter every electron diffusely. Wires in other directions may differ: in our two tests on cubic metals, they gave up to 7% more in NiAl, and about twice as much in ReO₃.", "The remaining notes are on the crystal's structure and ground state.", "Learned potentials relaxed some other structures of this formula and put them higher, and DFT didn't calculate them, so one may still be lower."]}, "run_times": {"this_property": ["Our DFT code, r²SCAN single point, 2 runs (12 atoms): 9 s (45 k-points) and 23 s (320 k-points) on 4 vCPUs (Intel Xeon).", "Our DFT code, r²SCAN relaxation (12 atoms, 144 k-points, 2 steps): 9 s on 16 vCPUs (Intel Xeon).", "Our DFT code, r²SCAN DFPT electron–phonon coupling with its ground state, Boltzmann resistivity and Eliashberg equations (12 atoms, 216 k-points, 8-point q-mesh, 4,096-point fine k- and q-mesh): 76 min on 60 vCPUs (Intel Xeon).", "Together these used 76 vCPU-hours."]}}